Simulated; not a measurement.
{"formula": "Ba2CaAsO6", "space_group": "Fm-3m", "property": "band gap", "method": {"name": "HSE06, without phonons or spin–orbit coupling", "program": "The DFT code, with its own PAW data", "known_error": "We have no test on such magnets, and in our tests on 44 magnetic insulators of 3d metals HSE06 missed the measured gap by 0.7 eV on average."}, "notes": ["The remaining notes are on the crystal's structure and ground state.", "r²SCAN can give a metal moments that are too large, or that the real one lacks, and can choose the wrong order."], "caution": "The crystal's structure or ground state is in some doubt; see the notes after the results.", "values": {"band_gap_eV": 0.23, "gap_type": null, "least_direct_gap_eV": null, "sizes_of_the_largest_moments_within_atomic_spheres_μB": {"O": 0.17}}, "structure": {"cell": {"a": 8.249}, "sites": [["Ba", "8c", 0.25, 0.25, 0.25], ["Ca", "4a", 0, 0, 0], ["As", "4b", 0.5, 0.5, 0.5], ["O", "24e", 0.277, 0, 0]], "relaxed_in": "r²SCAN", "starting_structure": "a calculated one from the Alexandria database"}, "ground_state": {"method": "r²SCAN", "program": "dft", "energy_above_hull_meV_per_atom": 111, "band_gap_eV": 0.0, "magnetic_order": "ferromagnetic"}, "notes_on_the_results": {"notes": ["By itself the majority spin has a gap of 6.04 eV, and the minority spin one of 0.23.", "The band edges were sought over the whole zone, but the least direct gap wasn't.", "HSE06's state is the lowest that the DFT code found in a search among other orbitals, spin states and valences, in the ground state's cell and magnetic order.", "It lies 6.5 meV per atom below the state that HSE06 reaches without a search, which has no gap.", "Its electrons have less symmetry than the structure, which wasn't relaxed in that state.", "A distortion would probably widen the gap.", "The search can miss a lower state, and doesn't try orders of the charges or orbitals that need a larger cell.", "The gap is from a k-mesh of 125 points, and changes by under 1% on one of 343.", "The remaining notes are on the crystal's structure and ground state.", "The crystal's carriers and moments are those of holes in its anions' p bands. A functional without exact exchange spreads such holes too far, and so can a hybrid on the same symmetric structure. A real crystal would probably trap them, on single anions or in bonds between two, and not be a magnetic metal."]}, "run_times": {"this_property": ["HSE06 single point (10 atoms, 5×5×5 k-mesh, spin-polarised): 45 s on 16 vCPUs (Intel Xeon).", "HSE06 search for a lower state of the electrons (10 atoms, 5×5×5 k-mesh, spin-polarised): 16 min on 16 vCPUs (Intel Xeon).", "HSE06 single point with a search for the band edges (10 atoms, 5×5×5 k-mesh, spin-polarised): 34 s on 16 vCPUs (Intel Xeon).", "HSE06 single point with a search for the band edges, on a denser k-mesh (10 atoms, 7×7×7 k-mesh, spin-polarised): 92 s on 16 vCPUs (Intel Xeon).", "Together these used 5.0 vCPU-hours."]}}